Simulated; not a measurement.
{"formula": "ZnAu2F8", "space_group": "P2_1/c", "property": "infrared spectrum", "method": {"name": "r²SCAN, from the harmonic vibrations at Γ and the Born charges", "program": "dft", "known_error": "In our tests of r²SCAN on 200 measured infrared and Raman lines of 41 crystals, half of the frequencies were within 1.6% and nine in ten within 7%, soft ones worst, but no intensity was compared with a measurement."}, "notes": ["By symmetry, the optical modes are 15Ag + 15Bg, seen in Raman spectra alone; and 17Au + 16Bu, seen in infrared spectra alone.", "Only a few kinds of bond are examined in naming a mode's motion, so it may also stretch others.", "The lines are at their harmonic, transverse frequencies. Stability away from Γ wasn't calculated. Intensities are areas, averaged over directions and for a mole of the formula as it's written. A relative one has the largest as 100, and is null where symmetry forbids the line. Brackets give the direction of the field that is absorbed. Only the main shares of the kinetic energy are given.", "The values leave out spin–orbit coupling.", "The remaining notes are on the crystal's structure and ground state.", "In our tests on compounds of Rh, Ir, Pd, Pt or Au with oxygen or a halogen, the gap in r²SCAN was typically 30 to 50% narrower than HSE06's, which may itself be too wide."], "caution": "The crystal's structure or ground state is in some doubt; see the notes after the results.", "structure": {"cell": {"a": 5.517, "b": 5.509, "c": 10.777, "beta": 109.73}, "sites": [["Zn", "2a", 0, 0, 0], ["Au", "4e", 0.3673, 0.2057, 0.3367], ["F", "4e", 0.0674, 0.1004, 0.1914], ["F", "4e", 0.1657, 0.2052, 0.4561], ["F", "4e", 0.329, 0.6902, 0.5199], ["F", "4e", 0.4357, 0.7006, 0.2783]], "relaxed_in": "r²SCAN", "starting_structure": "a measured one from the Crystallography Open Database"}, "values": {"infrared_active_lines": 33, "strongest_line_cm-1": 556, "its_intensity_km_per_mol": 783, "total_intensity_km_per_mol": 2059, "highest_polar_longitudinal_frequency_cm-1": 649, "lines": [{"frequency_cm-1": 34, "symmetry": "Ag", "relative_intensity": null, "raman_active": true, "kinetic_energy": "Au 69%, F 31%"}, {"frequency_cm-1": 53, "symmetry": "Au (∥ b)", "relative_intensity": 0, "raman_active": false, "kinetic_energy": "Au 62%, F 25%"}, {"frequency_cm-1": 53, "symmetry": "Bu (⊥ b)", "relative_intensity": 0, "raman_active": false, "kinetic_energy": "Au 39%, F 38%, Zn 23%"}, {"frequency_cm-1": 62, "symmetry": "Ag", "relative_intensity": null, "raman_active": true, "kinetic_energy": "Au 64%, F 36%"}, {"frequency_cm-1": 66, "symmetry": "Bg", "relative_intensity": null, "raman_active": true, "kinetic_energy": "Au 67%, F 33%"}, {"frequency_cm-1": 70, "symmetry": "Bg", "relative_intensity": null, "raman_active": true, "kinetic_energy": "Au 71%, F 29%"}, {"frequency_cm-1": 70, "symmetry": "Au (∥ b)", "relative_intensity": 0, "raman_active": false, "kinetic_energy": "F 54%, Au 42%"}, {"frequency_cm-1": 70, "symmetry": "Ag", "relative_intensity": null, "raman_active": true, "kinetic_energy": "Au 66%, F 34%"}, {"frequency_cm-1": 74, "symmetry": "Bu (⊥ b)", "relative_intensity": 2, "raman_active": false, "kinetic_energy": "F 72%, Zn 25%"}, {"frequency_cm-1": 77, "symmetry": "Au (∥ b)", "relative_intensity": 1, "raman_active": false, "kinetic_energy": "F 55%, Zn 26%, Au 19%"}, {"frequency_cm-1": 94, "symmetry": "Bg", "relative_intensity": null, "raman_active": true, "kinetic_energy": "Au 76%, F 24%"}, {"frequency_cm-1": 98, "symmetry": "Bg", "relative_intensity": null, "raman_active": true, "kinetic_energy": "F 89%"}, {"frequency_cm-1": 103, "symmetry": "Bu (⊥ b)", "relative_intensity": 0, "raman_active": false, "kinetic_energy": "F 44%, Au 44%"}, {"frequency_cm-1": 109, "symmetry": "Au (∥ b)", "relative_intensity": 0, "raman_active": false, "kinetic_energy": "F 83%"}, {"frequency_cm-1": 125, "symmetry": "Au (∥ b)", "relative_intensity": 2, "raman_active": false, "kinetic_energy": "F 62%, Zn 26%"}, {"frequency_cm-1": 126, "symmetry": "Ag", "relative_intensity": null, "raman_active": true, "kinetic_energy": "F 88%"}, {"frequency_cm-1": 130, "symmetry": "Ag", "relative_intensity": null, "raman_active": true, "kinetic_energy": "F 92%"}, {"frequency_cm-1": 144, "symmetry": "Bg", "relative_intensity": null, "raman_active": true, "kinetic_energy": "F 89%"}, {"frequency_cm-1": 152, "symmetry": "Bu (⊥ b)", "relative_intensity": 2, "raman_active": false, "kinetic_energy": "F 63%, Zn 34%"}, {"frequency_cm-1": 159, "symmetry": "Au (∥ b)", "relative_intensity": 0, "raman_active": false, "kinetic_energy": "Zn 59%, F 36%"}, {"frequency_cm-1": 170, "symmetry": "Ag", "relative_intensity": null, "raman_active": true, "kinetic_energy": "F 80%, Au 20%"}, {"frequency_cm-1": 171, "symmetry": "Au (∥ b)", "relative_intensity": 0, "raman_active": false, "kinetic_energy": "Zn 54%, F 37%"}, {"frequency_cm-1": 177, "symmetry": "Bu (⊥ b)", "relative_intensity": 7, "raman_active": false, "kinetic_energy": "Zn 57%, F 35%"}, {"frequency_cm-1": 183, "symmetry": "Bu (⊥ b)", "relative_intensity": 10, "raman_active": false, "kinetic_energy": "Zn 48%, F 47%"}, {"frequency_cm-1": 195, "symmetry": "Bu (⊥ b)", "relative_intensity": 1, "raman_active": false, "kinetic_energy": "F 87%"}, {"frequency_cm-1": 197, "symmetry": "Au (∥ b)", "relative_intensity": 2, "raman_active": false, "kinetic_energy": "F 54%, Zn 23%, Au 22%"}, {"frequency_cm-1": 199, "symmetry": "Bg", "relative_intensity": null, "raman_active": true, "kinetic_energy": "F 96%"}, {"frequency_cm-1": 215, "symmetry": "Bg", "relative_intensity": null, "raman_active": true, "kinetic_energy": "F 94%"}, {"frequency_cm-1": 217, "symmetry": "Au (∥ b)", "relative_intensity": 7, "raman_active": false, "kinetic_energy": "F 84%"}, {"frequency_cm-1": 218, "symmetry": "Ag", "relative_intensity": null, "raman_active": true, "kinetic_energy": "F 95%"}, {"frequency_cm-1": 222, "symmetry": "Bu (⊥ b)", "relative_intensity": 2, "raman_active": false, "kinetic_energy": "F 76%"}, {"frequency_cm-1": 232, "symmetry": "Ag", "relative_intensity": null, "raman_active": true, "kinetic_energy": "F 89%"}, {"frequency_cm-1": 245, "symmetry": "Ag", "relative_intensity": null, "raman_active": true, "kinetic_energy": "F 100%"}, {"frequency_cm-1": 248, "symmetry": "Au (∥ b)", "relative_intensity": 0, "raman_active": false, "kinetic_energy": "F 89%"}, {"frequency_cm-1": 251, "symmetry": "Bu (⊥ b)", "relative_intensity": 0, "raman_active": false, "kinetic_energy": "F 81%"}, {"frequency_cm-1": 253, "symmetry": "Bg", "relative_intensity": null, "raman_active": true, "kinetic_energy": "F 87%"}, {"frequency_cm-1": 263, "symmetry": "Bg", "relative_intensity": null, "raman_active": true, "kinetic_energy": "F 98%"}, {"frequency_cm-1": 283, "symmetry": "Bg", "relative_intensity": null, "raman_active": true, "kinetic_energy": "F 96%"}, {"frequency_cm-1": 286, "symmetry": "Bu (⊥ b)", "relative_intensity": 2, "raman_active": false, "kinetic_energy": "F 89%"}, {"frequency_cm-1": 287, "symmetry": "Au (∥ b)", "relative_intensity": 8, "raman_active": false, "kinetic_energy": "F 66%, Zn 28%", "motion": "stretches Zn–F"}, {"frequency_cm-1": 290, "symmetry": "Ag", "relative_intensity": null, "raman_active": true, "kinetic_energy": "F 95%"}, {"frequency_cm-1": 308, "symmetry": "Au (∥ b)", "relative_intensity": 0, "raman_active": false, "kinetic_energy": "F 89%"}, {"frequency_cm-1": 309, "symmetry": "Bu (⊥ b)", "relative_intensity": 13, "raman_active": false, "kinetic_energy": "F 78%, Zn 19%", "motion": "stretches Zn–F"}, {"frequency_cm-1": 321, "symmetry": "Bg", "relative_intensity": null, "raman_active": true, "kinetic_energy": "F 95%"}, {"frequency_cm-1": 323, "symmetry": "Ag", "relative_intensity": null, "raman_active": true, "kinetic_energy": "F 94%"}, {"frequency_cm-1": 347, "symmetry": "Bu (⊥ b)", "relative_intensity": 3, "raman_active": false, "kinetic_energy": "F 74%, Zn 23%", "motion": "stretches Zn–F"}, {"frequency_cm-1": 350, "symmetry": "Au (∥ b)", "relative_intensity": 8, "raman_active": false, "kinetic_energy": "F 72%, Zn 24%", "motion": "stretches Zn–F"}, {"frequency_cm-1": 522, "symmetry": "Bg", "relative_intensity": null, "raman_active": true, "kinetic_energy": "F 96%", "motion": "stretches Au–F"}, {"frequency_cm-1": 522, "symmetry": "Ag", "relative_intensity": null, "raman_active": true, "kinetic_energy": "F 96%", "motion": "stretches Au–F"}, {"frequency_cm-1": 531, "symmetry": "Au (∥ b)", "relative_intensity": 0, "raman_active": false, "kinetic_energy": "F 97%", "motion": "stretches Au–F"}, {"frequency_cm-1": 535, "symmetry": "Bu (⊥ b)", "relative_intensity": 41, "raman_active": false, "kinetic_energy": "F 95%", "motion": "stretches Au–F"}, {"frequency_cm-1": 547, "symmetry": "Ag", "relative_intensity": null, "raman_active": true, "kinetic_energy": "F 83%, Au 17%", "motion": "stretches Au–F"}, {"frequency_cm-1": 547, "symmetry": "Bg", "relative_intensity": null, "raman_active": true, "kinetic_energy": "F 95%", "motion": "stretches Au–F"}, {"frequency_cm-1": 556, "symmetry": "Bu (⊥ b)", "relative_intensity": 100, "raman_active": false, "kinetic_energy": "F 84%, Au 16%", "motion": "stretches Au–F"}, {"frequency_cm-1": 569, "symmetry": "Au (∥ b)", "relative_intensity": 0, "raman_active": false, "kinetic_energy": "F 96%", "motion": "stretches Au–F"}, {"frequency_cm-1": 576, "symmetry": "Bu (⊥ b)", "relative_intensity": 11, "raman_active": false, "kinetic_energy": "F 96%", "motion": "stretches Au–F"}, {"frequency_cm-1": 593, "symmetry": "Ag", "relative_intensity": null, "raman_active": true, "kinetic_energy": "F 100%", "motion": "stretches Au–F"}, {"frequency_cm-1": 598, "symmetry": "Au (∥ b)", "relative_intensity": 8, "raman_active": false, "kinetic_energy": "F 89%", "motion": "stretches Au–F"}, {"frequency_cm-1": 607, "symmetry": "Bg", "relative_intensity": null, "raman_active": true, "kinetic_energy": "F 92%", "motion": "stretches Au–F"}, {"frequency_cm-1": 609, "symmetry": "Ag", "relative_intensity": null, "raman_active": true, "kinetic_energy": "F 87%", "motion": "stretches Au–F"}, {"frequency_cm-1": 614, "symmetry": "Au (∥ b)", "relative_intensity": 3, "raman_active": false, "kinetic_energy": "F 86%", "motion": "stretches Au–F"}, {"frequency_cm-1": 616, "symmetry": "Bu (⊥ b)", "relative_intensity": 29, "raman_active": false, "kinetic_energy": "F 92%", "motion": "stretches Au–F"}, {"frequency_cm-1": 647, "symmetry": "Bg", "relative_intensity": null, "raman_active": true, "kinetic_energy": "F 87%", "motion": "stretches Au–F"}]}, "ground_state": {"method": "r²SCAN", "program": "dft", "energy_above_hull_meV_per_atom": 0, "magnetic_order": "none"}, "notes_on_the_results": {"notes": ["The Born charges, as means over directions and each element's atoms, are 2.61 for Zn, 2.37 for Au and −0.92 for F. A line's dipole needn't follow from the mean Born charges, since their principal values run from 1.22 to 3.05 for Au and from −2.02 to −0.30 for F.", "The remaining notes are on the crystal's structure and ground state.", "Learned potentials relaxed some other structures of this formula and put them higher, and DFT didn't calculate them, so one may still be lower."]}, "run_times": {"this_property": ["r²SCAN DFPT Γ-point phonons, permittivity and Born charges with their ground state (22 atoms, 48 k-points, further k-points of its own for the field's response): 1.8 min on 16 vCPUs (AMD EPYC)."]}}